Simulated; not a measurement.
{"formula": "Cs2CaIBr3", "space_group": "Immm", "property": "effective masses", "method": {"name": "r²SCAN+rVV10 without spin–orbit coupling or phonons, as the bare bands' conductivity masses, averaged over each edge's carriers at 300 K", "program": "The DFT code and BoltzTraP2 26.3.1", "known_error": "We have no test on bands as narrow as its holes', whose masses depend strongly on the functional, and whose real carriers often hop as small polarons, while in our tests the electrons' masses of 12 semiconductors were 8% off HSE06's."}, "notes": ["A carrier's mass is the harmonic mean over directions.", "The distance to the next band is the least at one k-point, among the states within 0.1 eV of the edge.", "Spin–orbit coupling on its heavy atoms can change the masses markedly.", "Coordinates of k are in the reciprocal axes of the conventional cell.", "The remaining notes are on the crystal's structure and ground state.", "The gap of a halide in r²SCAN+rVV10 is typically 25 to 35% too narrow, by our tests.", "With spin–orbit coupling a gap in r²SCAN+rVV10 is usually too narrow, so it needn't be nearer the real one than the gap without."], "values": {"electron_mass_mₑ": 0.41, "electron_masses_by_direction_mₑ": {"along a": 0.4, "along b": 0.41, "along c": 0.43}, "electron_density_of_states_mass_mₑ": 0.4, "effective_density_of_conduction_states_at_300_K_per_cm3": 6.5e+18, "conduction_bottom_at": "Γ", "distance_to_the_next_conduction_band_eV": 0.12, "hole_mass_mₑ": 5.9, "hole_masses_by_direction_mₑ": {"along b": 2.4, "along a": 16, "along c": 34}, "hole_density_of_states_mass_mₑ": 10, "effective_density_of_valence_states_at_300_K_per_cm3": 8e+20, "valence_top_at": "zone-boundary point k = (0, 0.5, 0.5)", "distance_to_the_next_valence_band_eV": 0.0}, "structure": {"cell": {"a": 5.645, "b": 6.011, "c": 18.017}, "sites": [["Cs", "4i", 0, 0, 0.355], ["Ca", "2a", 0, 0, 0], ["I", "2d", 0.5, 0, 0.5], ["Br", "2b", 0, 0.5, 0.5], ["Br", "4i", 0, 0, 0.1595]], "relaxed_in": "r²SCAN+rVV10", "starting_structure": "a calculated one from the Alexandria database"}, "ground_state": {"method": "r²SCAN+rVV10", "program": "dft", "energy_above_hull_meV_per_atom": 63, "magnetic_order": "none"}, "run_times": {"this_property": ["r²SCAN+rVV10 single point with band energies, 3 runs (7 atoms, 32 k-points): from 8 s (bands at 39 k-points) to 20 s (bands at 40 k-points) on 4 vCPUs, summing to 38 s.", "r²SCAN+rVV10 single point with band energies, 4 runs (7 atoms, 32 k-points): from 7 s to 21 s (both of those: bands at 320 k-points) on 16 vCPUs, summing to 59 s.", "BoltzTraP2, band interpolation and Boltzmann transport (7 atoms, 7 bands, 546 irreducible k-points): 16 s on 4 vCPUs (AMD EPYC).", "Together these used 19 vCPU-minutes."]}}